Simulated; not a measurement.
{"formula": "Y4RuRh", "space_group": "C2/c", "property": "Mössbauer parameters", "of": {"nucleus": "99Ru"}, "method": {"name": "r²SCAN", "program": "our DFT code", "known_error": "In our tests its isomer shifts missed 11 measured ones by 0.06 mm/s on average, of a range of 1.9."}, "notes": ["The parameters are for atoms at rest. Velocities are for the γ ray of 89.4 keV. The coupling is eQVzz, for the excited level's tabulated quadrupole moment Q of +231 mb (Stone, IAEA, INDC(NDS)-0833, 2021).", "The isomer shift is against Ru metal, from the density at the nucleus by a straight line that is fitted to the measured shifts of 11 sites. Four of those are complex ions, which we calculated in salts of our own choice. We haven't compared this nucleus's calculated couplings with measured ones."], "structure": {"cell": {"a": 8.952, "b": 13.023, "c": 6.343, "beta": 125.17}, "sites": [["Y", "8f", 0.1329, 0.1756, 0.1035], ["Y", "8f", 0.1972, 0.4358, 0.2636], ["Ru", "4e", 0, 0.9999, 0.25], ["Rh", "4e", 0, 0.6359, 0.25]], "relaxed_in": "r²SCAN", "starting_structure": "a calculated one from the Alexandria database"}, "values": {"sites": {"Ru": {"isomer_shift_mm_per_s": 0.17, "quadrupole_coupling_mm_per_s": -1.0, "Vzz_1e21_V_per_m2": -12.9, "asymmetry": 0.18, "Vzz_axis": "at 63° to its shortest bond (to Y)"}}}, "ground_state": {"method": "r²SCAN", "program": "our DFT code", "energy_above_hull_meV_per_atom": 19, "magnetic_order": "none"}, "repeats": [{"of": "a Mössbauer calculation", "report": ["Mössbauer parameters of ⁹⁹Ru, by VASP in r²SCAN, for the crystal at rest and without moments. Every atom is held where it was in our DFT code's calculation of the quadrupole splitting.", "Ru: quadrupole coupling eQVzz −1.06 mm/s, from Vzz = −13.7 at 63° to its shortest bond (to Y) and η = 0.18.", "Vzz is in 10²¹ V/m², and the coupling is for Q = +231 mb, which is the excited level's.", "By ABINIT in r²SCAN, with every atom held where it was in our DFT code's calculation, the isomer shift of ⁹⁹Ru is +0.11 mm/s at Ru. ABINIT freezes the core electrons, so it has a straight-line calibration of its own, which misses 11 measured sites by 0.06 mm/s on average.", "ABINIT's shift is for our DFT code's structure, and comes from a line of its own, fitted to nearly the same measured crystals. The number of sites follows from the structure, which the repeat holds, so it isn't checked."]}], "notes_on_the_results": {"notes": ["By Löwdin's projections, Ru's d orbitals hold 7.61 electrons, and dxy + dx²−y² − (dxz + dyz)/2 − dz² is +0.10, with z along the axis of Vzz. These counts move charge from anions to cations, so they compare only between sites with like neighbours, and to about 0.03 electron. A positive imbalance makes Vzz more positive, but uneven p orbitals, which aren't counted, often outweigh it."]}, "run_times": {"this_property": ["Our DFT code, r²SCAN single point with electric field gradients, 2 runs (12 atoms): 17 s (320 k-points) and 26 s (640 k-points) on 16 vCPUs (AMD EPYC).", "Our DFT code, r²SCAN single point (12 atoms, 320 k-points): 20 s on 16 vCPUs (AMD EPYC).", "Together these used 17 vCPU-minutes."]}}